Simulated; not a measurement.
{"formula": "AgRhTeO6", "space_group": "P-31c", "property": "band gap", "method": {"name": "HSE06, without phonons or spin–orbit coupling", "program": "dft", "known_error": "In our one test on a magnet of a 4d or 5d metal HSE06's gap was about 2 eV wider than the measured one, and in 44 magnetic insulators of 3d metals it missed by 0.7 eV on average."}, "notes": ["HSE06's band edges were sought on its k-mesh, at points where the ground state's bands lie at or near their edges, and where its own levels pointed to a narrower gap. So a place that symmetry doesn't fix is usually taken from those bands, and is only rough.", "HSE06 with spin–orbit coupling isn't set up here for magnets.", "Spin–orbit coupling, which is left out, may change this gap.", "An atomic sphere holds only a third to three quarters of a 4d or 5d ion's spin.", "Coordinates of k are in the reciprocal axes of the conventional cell.", "The remaining notes are on the crystal's structure and ground state.", "Without a U, r²SCAN can turn an insulating oxide or halide with moments into a metal.", "The magnetic orders were compared without spin–orbit coupling, which is strong on Rh, and can change which is lowest.", "r²SCAN can give a metal moments that are too large, or that the real one lacks, and can choose the wrong order."], "caution": "Some of these results are doubtful; see the notes after them.", "structure": {"cell": {"a": 5.178, "c": 9.551}, "sites": [["Ag", "2b", 0, 0, 0], ["Rh", "2c", "1/3", "2/3", 0.25], ["Te", "2d", "2/3", "1/3", 0.25], ["O", "12i", 0.0029, 0.372, 0.6371]], "relaxed_in": "r²SCAN", "starting_structure": "a calculated one from the Alexandria database"}, "values": {"band_gap_eV": 0.36, "gap_type": "indirect", "valence_top_at": "near k = (0.27, 0.27, 0.18)", "conduction_bottom_at": "Γ", "least_direct_gap_eV": 0.54, "least_direct_gap_at": "L", "band_gap_with_spin_orbit_eV": null, "sizes_of_the_largest_moments_within_atomic_spheres_μB": {"Rh": 0.59, "Ag": 0.51, "O": 0.13}}, "ground_state": {"method": "r²SCAN", "program": "dft", "energy_above_hull_meV_per_atom": 40, "band_gap_eV": 0.0, "band_gap_with_spin_orbit_eV": 0.0, "magnetic_order": "antiferromagnetic"}, "notes_on_the_results": {"notes": ["HSE06's run for the gap ends with other moments than the ground state's: the net moment per formula unit goes from 0.00 to 1.00 μB and the moment on one Ag goes from 0.00 to 0.51 μB.", "HSE06 can hold up moments and open a false gap in a compound of a 4d or 5d metal that is really a metal, as many ruthenates and molybdates are.", "The remaining notes are on the crystal's structure and ground state.", "A distortion to a lower symmetry strains the crystal by up to 2.1% and shifts atoms by up to 0.05 Å, which is averaged out in the structure that is given."]}, "run_times": {"this_property": ["HSE06 single point with band energies, 2 runs (18 atoms, 75 k-points, spin-polarised): 3.9 min (bands at 8 k-points) and 4.6 min (bands at 14 k-points) on 16 vCPUs (AMD EPYC).", "PBEsol+U single point (18 atoms, 12 k-points, spin-polarised): 18 s on 4 vCPUs (AMD EPYC).", "HSE06 single point (18 atoms, 75 k-points, spin-polarised): 34 min on 16 vCPUs (AMD EPYC).", "Together these used 11 vCPU-hours."]}}